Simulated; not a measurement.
{"formula": "Sb2SeS2", "space_group": "R-3m", "property": "surface energy and band edges", "of": {"face": "(0 0 0 1)", "termination": "S, with Sb at 1.40 Å beneath it as cut"}, "method": {"name": "r²SCAN+rVV10 on a slab, with HSE06 for the band edges that are marked so", "program": "dft", "known_error": "In our tests on ten faces, ionisation energies were on average 0.4 eV off in HSE06 and 0.8 in r²SCAN, and up to 1.1 and 1.7 too low (MgO), and seven faces' affinities 0.3 and 0.4 eV off on average, and up to 0.9 and 1.2; the surface energy is untested."}, "notes": ["Layers, chains or molecules can stay where the learned potential left them, with forces under the limit, so the outer atoms' moves are unsure.", "The cut breaks no bond between nearest neighbours.", "The slab is bare and stoichiometric. A learned potential (PET-OMat) chose its cut and starting positions, from which r²SCAN+rVV10 relaxed it, with its middle held. A reconstruction may have been missed.", "The remaining notes are on the crystal's structure and ground state.", "Without spin–orbit coupling, a narrow gap in r²SCAN+rVV10 of a compound of Sb, Te, Hg or Tl can be too wide as well as too narrow.", "With spin–orbit coupling a gap in r²SCAN+rVV10 is usually too narrow, so it needn't be nearer the real one than the gap without."], "structure": {"cell": {"a": 3.938, "c": 28.288}, "sites": [["Sb", "6c", 0, 0, 0.4013], ["Se", "3a", 0, 0, 0], ["S", "6c", 0, 0, 0.2158]], "relaxed_in": "r²SCAN+rVV10", "starting_structure": "a calculated one from the Open Quantum Materials Database", "slab": {"atoms": 15, "thickness_A": 28.3, "surface_cell": {"a": 3.94, "b": 3.94, "gamma": 120.0}}}, "values": {"surface_energy_J_per_m2": 0.15, "cleavage_energy_meV_per_A2": 18.9, "ionisation_energy_eV": 5.77, "electron_affinity_eV": 5.12, "ionisation_energy_hse06_eV": 5.94, "electron_affinity_hse06_eV": 5.06, "gap_at_face_eV": 0.65, "tensile_surface_stress_averaged_over_directions_N_per_m": 0.2, "outer_atoms_move_out_from_slab_middle_A": {"S": 0.0}}, "ground_state": {"method": "r²SCAN+rVV10", "program": "dft", "energy_above_hull_meV_per_atom": 76, "magnetic_order": "none"}, "notes_on_the_results": {"notes": ["The values leave out spin–orbit coupling, which takes the crystal's gap from 0.65 to 0.54 eV, and can move both band edges."]}, "run_times": {"this_property": ["The learned potential PET-OMat, first guess at the structure, which DFT may not use (5 atoms): 10 s on 4 vCPUs (AMD EPYC).", "The learned potential PET-OMat, screening and relaxations of candidate slabs, 3 runs (at most 128 atoms): from 55 s (1 face) to 2.2 min (14 faces) on 16 vCPUs (AMD EPYC), summing to 5.1 min.", "r²SCAN+rVV10 relaxation in a fixed cell (10 atoms, 36 k-points, cell with vacuum, 5 steps): 12 s on 4 vCPUs (AMD EPYC).", "r²SCAN+rVV10 relaxation in a fixed cell, 6 runs (cell with vacuum): from 8 s (15 atoms, 36 k-points, 2 steps) to 56 s (25 atoms, 18 k-points, 10 steps) on 16 vCPUs (AMD EPYC), summing to 4.0 min.", "r²SCAN+rVV10 single point, 7 runs: from 7 s (10 atoms, 25 k-points, cell with vacuum) to 23 s (25 atoms, 10 k-points, cell with vacuum) on 4 vCPUs (AMD EPYC), summing to 97 s.", "r²SCAN+rVV10 single point, 5 runs (24 k-points, cell with vacuum): from 15 s (25 atoms) to 27 s (35 atoms) on 16 vCPUs (AMD EPYC), summing to 1.7 min.", "r²SCAN+rVV10 single point with band energies, 3 runs (cell with vacuum): from 8 s (15 atoms, 64 k-points, bands at 16 k-points) to 57 s (35 atoms, 24 k-points, bands at 24 k-points) on 16 vCPUs (AMD EPYC), summing to 1.7 min.", "r²SCAN+rVV10 single point with band energies, 2 runs (5 atoms, bands at 1 k-point): 4 s (121 k-points) and 5 s (169 k-points) on 4 vCPUs (AMD EPYC).", "HSE06 single point with band energies (5 atoms, 121 k-points, bands at 5 k-points): 15 s on 16 vCPUs (AMD EPYC).", "HSE06 single point, 2 runs (cell with vacuum): 24 s (10 atoms, 25 k-points) and 56 s (25 atoms, 10 k-points) on 16 vCPUs (AMD EPYC).", "Together these used 3.9 vCPU-hours.", "These runs were for 4 cuts of its faces together."]}}